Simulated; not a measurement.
{"formula": "LiLa2OsO6", "space_group": "P2_1/c", "property": "surface energy and band edges", "of": {"face": "(0 0 1)", "terminations": ["2 O, with LiOs at 0.34 Å beneath it as cut", "La2O2, with 2 O at 1.62 Å beneath it as cut"]}, "method": {"name": "r²SCAN on a slab", "program": "dft"}, "notes": ["The cut breaks 19.0 La–O (2.44 to 2.77 Å), 3.2 Li–O (2.09 Å) and 3.2 Os–O (1.96 Å) bonds per nm², for the two new faces together.", "The slab's two sides differ, so its energy and stress are their means, and any pair of numbers is in the order of the terminations.", "The slab is bare and stoichiometric. A learned potential (PET-OMat) chose its cut.", "The values leave out spin–orbit coupling.", "The remaining notes are on the crystal's structure and ground state.", "With spin–orbit coupling a gap in r²SCAN is usually too narrow, so it needn't be nearer the real one than the gap without.", "The magnetic orders were compared without spin–orbit coupling, which is strong on Os, and can change which is lowest.", "r²SCAN can choose the wrong magnetic order, or give one to a crystal that really has none."], "caution": "Some of these results are doubtful; see the notes after them.", "values": {"mean_surface_energy_J_per_m2": null, "ionisation_energy_eV": null, "electron_affinity_eV": null}, "structure": {"cell": {"a": 5.562, "b": 5.674, "c": 9.628, "beta": 125.14}, "sites": [["Li", "2a", 0, 0, 0], ["La", "4e", 0.2396, 0.0479, 0.7489], ["Os", "2d", 0.5, 0, 0.5], ["O", "4e", 0.1745, 0.1979, 0.4578], ["O", "4e", 0.2596, 0.7179, 0.455], ["O", "4e", 0.3399, 0.0208, 0.2578]], "relaxed_in": "r²SCAN", "starting_structure": "a calculated one from the Materials Project", "slab": {"atoms": 120, "thickness_A": 23.6, "surface_cell": {"a": 7.95, "b": 7.94, "gamma": 88.9}}}, "ground_state": {"method": "r²SCAN", "program": "dft", "energy_above_hull_meV_per_atom": 0, "magnetic_order": "antiferromagnetic"}, "notes_on_the_results": {"notes": ["As cut, the slab has an electric field inside, from a polar cut or from charge that passes between its sides, and it wasn't relaxed. Another termination of this face needn't have one. Such a field tilts a slab's levels, and makes its energy depend on its thickness. So its figures are unreliable, and none is given as a value.", "The remaining notes are on the crystal's structure and ground state.", "The ground state's band edges weren't searched for again with spin–orbit coupling, so its gap with that may be too wide.", "Without a U, the gap in r²SCAN of a compound with moments on an open d shell can be several times too narrow."], "on_the_method": {"known_error": "None applies, since it gives no value."}}, "run_times": {"this_property": ["The learned potential PET-OMat, first guess at the structure, which DFT may not use (40 atoms): 8 s on 4 vCPUs (Intel Xeon).", "The learned potential PET-OMat, screening and relaxations of candidate slabs, 4 runs: from 2.3 min (at most 96 atoms, 1 face) to 14 min (at most 200 atoms, 8 faces) on 16 vCPUs, summing to 25 min.", "r²SCAN single point, 15 runs (spin-polarised): from 15 s (40 atoms, 24 k-points) to 5.8 min (120 atoms, 9 k-points, cell with vacuum) on 16 vCPUs (AMD EPYC), summing to 34 min.", "r²SCAN single point, 3 runs (spin-polarised, cell with vacuum): from 9.3 min (120 atoms, 49 k-points) to 24 min (200 atoms, 25 k-points) on 32 vCPUs, summing to 49 min.", "r²SCAN relaxation in a fixed cell, 5 runs (spin-polarised, cell with vacuum): from 1.7 min (80 atoms, 6 k-points, 8 steps) to 6.0 min (120 atoms, 4 k-points, 11 steps) on 16 vCPUs (AMD EPYC), summing to 22 min.", "r²SCAN single point with band energies, 3 runs (spin-polarised): from 17 s (40 atoms, 16 k-points, bands at 1 k-point) to 8.0 min (120 atoms, 12 k-points, bands at 17 k-points, cell with vacuum) on 16 vCPUs (AMD EPYC), summing to 15 min.", "HSE06 single point (40 atoms, 16 k-points, spin-polarised): 39 s on 32 vCPUs (AMD EPYC).", "HSE06 single point, 2 runs (80 atoms, spin-polarised, cell with vacuum): 3.7 min (4 k-points) and 12 min (6 k-points) on 16 vCPUs (AMD EPYC).", "Together these used 56 vCPU-hours.", "These runs were for 6 cuts of its faces together."]}}